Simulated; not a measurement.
{"formula": "Al3BN4", "space_group": "Cm", "property": "infrared spectrum", "method": {"name": "r²SCAN, from the harmonic vibrations at Γ and the Born charges", "program": "dft", "known_error": "In our tests of r²SCAN on 200 measured infrared and Raman lines of 41 crystals, half of the frequencies were within 1.6% and nine in ten within 7%, soft ones worst, but no intensity was compared with a measurement."}, "notes": ["By symmetry, the optical modes are 14A′ + 7A″, seen in both Raman and infrared spectra.", "The remaining notes are on the crystal's structure and ground state.", "The gap in r²SCAN is typically 20 to 30% too narrow, by our tests."], "caution": "Some of these results are doubtful; see the notes after them.", "values": {"infrared_active_lines": 21, "strongest_line_cm-1": null, "as_calculated_for_the_unstable_structure": {"strongest_line_cm-1": 814, "its_intensity_km_per_mol": 1354, "total_intensity_km_per_mol": 9174, "highest_polar_longitudinal_frequency_cm-1": 1022, "lines": [{"frequency_cm-1": -141, "symmetry": "A″ (∥ b)", "relative_intensity": 70, "raman_active": true, "kinetic_energy": "N 55%, B 41%", "motion": "stretches B–N"}, {"frequency_cm-1": 252, "symmetry": "A′ (⊥ b)", "relative_intensity": 0, "raman_active": true, "kinetic_energy": "Al 77%, N 23%"}, {"frequency_cm-1": 255, "symmetry": "A″ (∥ b)", "relative_intensity": 0, "raman_active": true, "kinetic_energy": "Al 68%, N 29%"}, {"frequency_cm-1": 313, "symmetry": "A′ (⊥ b)", "relative_intensity": 0, "raman_active": true, "kinetic_energy": "Al 60%, N 31%"}, {"frequency_cm-1": 321, "symmetry": "A″ (∥ b)", "relative_intensity": 4, "raman_active": true, "kinetic_energy": "Al 68%, N 31%"}, {"frequency_cm-1": 359, "symmetry": "A′ (⊥ b)", "relative_intensity": 3, "raman_active": true, "kinetic_energy": "Al 56%, N 34%"}, {"frequency_cm-1": 434, "symmetry": "A″ (∥ b)", "relative_intensity": 2, "raman_active": true, "kinetic_energy": "B 44%, N 28%, Al 28%"}, {"frequency_cm-1": 585, "symmetry": "A′ (⊥ b)", "relative_intensity": 77, "raman_active": true, "kinetic_energy": "Al 52%, N 47%"}, {"frequency_cm-1": 589, "symmetry": "A′ (⊥ b)", "relative_intensity": 96, "raman_active": true, "kinetic_energy": "Al 54%, N 45%"}, {"frequency_cm-1": 626, "symmetry": "A′ (⊥ b)", "relative_intensity": 12, "raman_active": true, "kinetic_energy": "Al 64%, N 34%"}, {"frequency_cm-1": 671, "symmetry": "A′ (⊥ b)", "relative_intensity": 12, "raman_active": true, "kinetic_energy": "N 57%, B 27%, Al 15%", "motion": "stretches B–N"}, {"frequency_cm-1": 691, "symmetry": "A″ (∥ b)", "relative_intensity": 19, "raman_active": true, "kinetic_energy": "N 75%, Al 24%"}, {"frequency_cm-1": 695, "symmetry": "A′ (⊥ b)", "relative_intensity": 16, "raman_active": true, "kinetic_energy": "N 57%, Al 39%"}, {"frequency_cm-1": 718, "symmetry": "A′ (⊥ b)", "relative_intensity": 24, "raman_active": true, "kinetic_energy": "N 71%, Al 21%"}, {"frequency_cm-1": 751, "symmetry": "A″ (∥ b)", "relative_intensity": 85, "raman_active": true, "kinetic_energy": "N 74%, Al 23%"}, {"frequency_cm-1": 769, "symmetry": "A′ (⊥ b)", "relative_intensity": 9, "raman_active": true, "kinetic_energy": "N 93%"}, {"frequency_cm-1": 799, "symmetry": "A′ (⊥ b)", "relative_intensity": 93, "raman_active": true, "kinetic_energy": "N 50%, B 34%, Al 15%"}, {"frequency_cm-1": 804, "symmetry": "A″ (∥ b)", "relative_intensity": 40, "raman_active": true, "kinetic_energy": "N 70%, Al 30%"}, {"frequency_cm-1": 814, "symmetry": "A′ (⊥ b)", "relative_intensity": 100, "raman_active": true, "kinetic_energy": "N 46%, B 35%, Al 19%"}, {"frequency_cm-1": 841, "symmetry": "A′ (⊥ b)", "relative_intensity": 11, "raman_active": true, "kinetic_energy": "N 69%, B 25%"}, {"frequency_cm-1": 849, "symmetry": "A′ (⊥ b)", "relative_intensity": 2, "raman_active": true, "kinetic_energy": "N 67%, B 27%"}]}}, "structure": {"cell": {"a": 10.835, "b": 2.993, "c": 5.17, "beta": 117.64}, "sites": [["Al", "2a", 0, 0, 0], ["Al", "2a", 0.2391, 0, 0.5791], ["Al", "2a", 0.4838, 0, 0.4781], ["B", "2a", 0.7332, 0, 0.0493], ["N", "2a", 0.0495, 0, 0.3857], ["N", "2a", 0.2869, 0, 0.2625], ["N", "2a", 0.5668, 0, 0.8904], ["N", "2a", 0.7998, 0, 0.8281]], "relaxed_in": "r²SCAN", "starting_structure": "an ordered model of a disordered alloy, made by putting other elements into a structure from the Materials Project or the Crystallography Open Database and relaxing it with the learned potential PET-OMat"}, "ground_state": {"method": "r²SCAN", "program": "dft", "energy_above_hull_meV_per_atom": 259, "magnetic_order": "none"}, "notes_on_the_results": {"notes": ["The second strongest line, at 589 cm⁻¹, is 96% as strong as the strongest, so a small error could make them change places. No line or strength counts as a value, since the structure is unstable.", "The Born charges, as means over directions and each element's atoms, are 2.58 for Al, 2.40 for B and −2.53 for N.", "An imaginary frequency means that in r²SCAN the crystal would distort along that vibration. Moving the atoms along the vibration at 141i cm⁻¹ would lower the space group to P1.", "The lines are at their harmonic, transverse frequencies, and a negative one is imaginary. Stability away from Γ wasn't calculated. Intensities are areas, averaged over directions and for a mole of the formula as it's written. A relative one has the largest as 100. Brackets give the direction of the field that is absorbed. Only the main shares of the kinetic energy are given. A line with no motion named may still stretch bonds."]}, "run_times": {"this_property": ["r²SCAN DFPT Γ-point phonons, permittivity and Born charges with their ground state (8 atoms, 135 k-points, 135-point k-mesh for the density and further k-points of its own for the field's response): 9 s on 16 vCPUs (Intel Xeon)."]}}